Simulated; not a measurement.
{"title": "First ligand exchange, on amorphous InGaZnO₄ with 6.9 OH per nm²: Si₂Cl₆ binds at O–H and loses Cl as HCl", "sort": "first ligand exchange", "process": "Steps of this sort occur in a precursor's half-cycle of atomic layer deposition. These molecules and this surface are one of many combinations that were calculated for comparison, and need not be a working process.", "equation": "O–H* + Si₂Cl₆ → O–Si(SiCl₃)Cl₂* + HCl", "notation": "A star marks what is bound to the surface. SiCl₃ is trichlorosilyl.", "surface": "amorphous InGaZnO₄ with 6.9 OH per nm²", "molecules": ["Si₂Cl₆, hexachlorodisilane (HCDS)", "HCl, hydrogen chloride"], "series": [{"series": "on several surfaces: Si₂Cl₆ binds at X–H and loses Cl as HCl", "what_changes": "the surface", "here": "amorphous InGaZnO₄ with 6.9 OH per nm²"}], "method": {"slab": "The slab was cut from a glass that the learned potential PET-MAD-S 1.6 quenched from the melt, and that r²SCAN+rVV10 relaxed to zero stress. Its lower part is held, and carries three split water molecules. That potential placed the water, and annealed the slab, and r²SCAN+rVV10 then chose among several forms. This is one patch of 1.2 nm² of one glass, whose sites differ from each other and from other patches'. For this record DFT relaxed all but the 49 held atoms of the slab's 105 (Ga₁₂In₁₂Zn₁₂H₁₄O₅₅), in a periodic cell of 10.83 by 10.76 Å at 88° (1.16 nm²) that is 30 Å high.", "dft": "Plane-wave PAW DFT in our DFT code, with a cutoff of 540 eV (around which the plane waves fade out), the Γ point alone, Gaussian smearing of 0.01 eV and a dipole correction. Each gas is one molecule in a box, at the same cutoff. Structures were converged on r²SCAN+rVV10's own forces, to 0.03 eV/Å unless a doubt says otherwise, by our optimiser, in which a learned potential only chooses the next point. Each energy is then a single point with a search for lower electronic states, magnetic ones included. The values in HSE06-D3(BJ), rev-vdW-DF2, RPBE and ωB97M-V are such single points on r²SCAN+rVV10's structures, and not those methods' own minima or saddles. RPBE has no dispersion term, so can put a state that dispersion binds, as it does a large adsorbed molecule, far too high.", "search": "Paths were searched with the potential PET-MAD (PET-MAD-S 1.6, learned from r²SCAN without spin), with D3(BJ) added. From 22 choices of reacting atoms it relaxed 224 poses with the bonds half made, tried to climb from 36 of them to saddles, and drove the bonds from 20 other starts, and found 8 paths, repeats included. The choices were of these sorts: at an OH bonded to one Ga, with that group's own hydrogen; at an OH bonded to two Zn, with that group's own hydrogen; at an OH bonded to one Ga and one In, with that group's own hydrogen; at an OH bonded to one Ga, with the proton of a neighbour, an OH bonded to one Ga; at an OH bonded to two Zn, with the proton of a neighbour, an OH bonded to one In and one Zn; at an OH bonded to one Ga, with the proton of a neighbour, an OH bonded to two Zn; at an OH bonded to one Ga and one In, with the proton of a neighbour, an OH bonded to one Ga and one In. A second learned potential made 183 further searches for saddles and relaxed 200 poses of the adsorbed gas. 5 of the lowest paths were then tried in DFT. Each saddle has a negative curvature in DFT, and was followed down on both sides. A lower path, or another reaction altogether, may exist. Any barrier between the gas and the path's start wasn't searched for in DFT.", "zero_point_terms": "They are harmonic, from the vibrations of 11 atoms at and around the reacting bonds, with all the others held. Each is for r²SCAN+rVV10's own states, and needn't suit a method whose value is between others. ", "warnings": "The optimiser's points go through the program's interface for dynamics, which can warn of a trajectory's energy whenever the search jumps to an unrelated structure. A real change of electronic state at a given structure shows against its single point, and is then listed as a doubt."}, "known_errors": ["This sort of step missed our check against measurements. Against 4 measured apparent activation energies, of silanes with silica's OH and of water with Al–CH₃, with zero-point terms added, r²SCAN+rVV10 was off by 0.27 eV on average (31% of their mean size), and too low in 2. On the same structures the error was 0.26 eV (30%) in HSE06-D3(BJ), 0.28 eV (33%) in rev-vdW-DF2, 0.48 eV (56%) in RPBE. Of 5 differences over 0.3 eV between those cases, r²SCAN+rVV10 had the right sign in 3, and was off by 0.45 eV (55%) on average. One reference was measured in supercritical CO₂, and one is our slope through two measured rates. No barrier of a metal precursor, or on a nitride, was checked. As a rough test of energies, one molecule's ligand exchanges in r²SCAN+rVV10 released this share of a whole cycle's measured heat, which includes the film's condensation: 72% for Al₂O₃.", "In 97 random steps of this kind, searched with one potential, a second search with twice the tries found a path more than 0.1 eV lower, or one with no barrier, in 16, where barriers averaged 0.9 eV. Three slower ones hadn't ended, and neither search can find a mechanism that wasn't among its routes.", "On our structures, mostly of non-metals, VASP's single points repeated 133 of r²SCAN+rVV10's barriers to 0.008 eV on average (1% of their mean size), and 159 reaction energies to 0.012 eV (1%). A finer k-mesh moved such values by under 0.01 eV on average (under 1%), and by 0.17 eV at most.", "Energies are electronic ones, extrapolated to no smearing, with no zero-point, thermal or entropy terms and no spin–orbit coupling. They hold for this slab and coverage, and the slab's size wasn't varied for this case."], "doubts": ["Some of these results are doubtful; see the notes after them."], "reacting_bonds": {"site_and_mechanism": "at an OH bonded to one Ga, with that group's own hydrogen", "bonds_to_form": ["H98–Cl112", "Si106–O97"], "bonds_to_break": ["O97–H98", "Si106–Cl112"]}, "outcome": "Two saddles were found on the path.", "values": [{"quantity": "barrier"}, {"quantity": "saddle's energy from the gas", "definition": "The energy of saddle 1 less that of the reactants apart. It's negative where the saddle lies below the gas's level.", "eV": {"r²SCAN+rVV10": -0.54, "HSE06-D3(BJ)": -0.69, "rev-vdW-DF2": -0.41, "RPBE": 0.79, "ωB97M-V": -0.62}, "agreement": "The slab's 4 methods with dispersion agree on the sign, and span 0.28 eV, or 52% of r²SCAN+rVV10's value. RPBE, without dispersion, has the opposite sign to r²SCAN+rVV10.", "zero_point_term_to_add_eV": {"r²SCAN+rVV10": 0.02}}, {"quantity": "reverse barrier"}, {"quantity": "largest rise"}, {"quantity": "adsorption energy", "definition": "The energy of the adsorbed complex less that of the reactants apart. It's negative where the gas binds, before it reacts. Only places near the reacting sites were searched.", "eV": {"r²SCAN+rVV10": -1.35, "HSE06-D3(BJ)": -1.48, "rev-vdW-DF2": -1.08, "RPBE": 0.74, "ωB97M-V": -1.39}, "agreement": "The slab's 4 methods with dispersion agree on the sign, and span 0.40 eV, or 30% of r²SCAN+rVV10's value. RPBE, without dispersion, has the opposite sign to r²SCAN+rVV10.", "zero_point_term_to_add_eV": {"r²SCAN+rVV10": 0.03}}, {"quantity": "reaction energy", "definition": "The energy of the products apart less that of the reactants apart. It's negative where the step releases energy. The surface after was relaxed from this path's end, and may not be in its lowest form.", "eV": {"r²SCAN+rVV10": -0.84, "HSE06-D3(BJ)": -1.02, "rev-vdW-DF2": -0.75, "RPBE": -0.07, "ωB97M-V": -0.93}, "agreement": "The slab's 4 methods with dispersion agree on the sign, and span 0.27 eV, or 32% of r²SCAN+rVV10's value. RPBE, without dispersion, has the same sign as r²SCAN+rVV10.", "zero_point_term_to_add_eV": {"r²SCAN+rVV10": -0.09}}, {"quantity": "reaction energy to the lowest product found", "definition": "The same equation's energy, to the lowest product of a separate search over sites and conformers, which a learned potential proposed and DFT relaxed. No path to that product was calculated. This case's series take this value. Its route or site, before it relaxed: at an OH bonded to one Ga, with that group's own hydrogen. In it O66 is bonded to Si106 and Ga81; Si106 is bonded to O66, Cl111, Cl113 and Si108. It's the lower of the two in r²SCAN+rVV10, but in RPBE the product of the plain reaction energy lies lower.", "eV": {"r²SCAN+rVV10": -1.08, "HSE06-D3(BJ)": -1.19, "rev-vdW-DF2": -0.89, "RPBE": 0.12, "ωB97M-V": -1.19}, "agreement": "The slab's 4 methods with dispersion agree on the sign, and span 0.30 eV, or 28% of r²SCAN+rVV10's value. RPBE, without dispersion, has the opposite sign to r²SCAN+rVV10."}, {"quantity": "reaction energy before anything leaves", "definition": "The energy of the path's end less that of the reactants apart.", "eV": {"r²SCAN+rVV10": -1.3, "HSE06-D3(BJ)": -1.45, "rev-vdW-DF2": -1.13, "RPBE": 0.18, "ωB97M-V": -1.36}, "agreement": "The slab's 4 methods with dispersion agree on the sign, and span 0.32 eV, or 25% of r²SCAN+rVV10's value. RPBE, without dispersion, has the opposite sign to r²SCAN+rVV10.", "zero_point_term_to_add_eV": {"r²SCAN+rVV10": -0.04}}, {"quantity": "desorption energy of what leaves", "definition": "The energy of the products apart less that of the path's end. It includes the surface's relaxation afterwards, and no barrier to it was searched for.", "eV": {"r²SCAN+rVV10": 0.46, "HSE06-D3(BJ)": 0.44, "rev-vdW-DF2": 0.38, "RPBE": -0.25, "ωB97M-V": 0.42}, "agreement": "The slab's 4 methods with dispersion agree on the sign, and span 0.08 eV, or 17% of r²SCAN+rVV10's value. RPBE, without dispersion, has the opposite sign to r²SCAN+rVV10.", "zero_point_term_to_add_eV": {"r²SCAN+rVV10": -0.06}}], "notes": ["Where two minima follow each other on the path, the saddle between them wasn't located. They can differ in conformation or in bonding.", "DFT's first path began with a bond already parted or formed, and the way there raised its top to -0.54 eV from the reactants apart in r²SCAN+rVV10. It then tried the proposed paths that start whole and whose saddles lay below that. That gave a path whose saddles and end reach -0.88 eV, and whose last energy, with any further reactions, is -0.98 eV. It was less sound or not clearly better, so this record gives the first. The first's last energy is -0.84 eV."], "states": {"about": "All of these are r²SCAN+rVV10's, unless a key names another method. An atom's number is its place in the cell, and a bonded neighbour is any atom within about 1.3 times the sum of the covalent radii, which at a saddle can be a mere contact. Energies count from the surface before the step, with any arriving gas far away. An imaginary wavenumber is from DFT's curvature along a direction that the optimiser's model gave, so its size is a lower limit. Stiff vibrations are the harmonic ones above 1300 cm⁻¹, of the atoms around the reacting bonds alone. Bader's charges are left out where their basins were doubtful, and on a slab with covalent bonds between like atoms, where their signs can mislead. Löwdin's are on another scale, and are too positive by the electrons that their orbitals miss, as their mean shows. A slab's gap and edges are those of the whole thin slab at its k-points, surface states and underside included, so they aren't the material's own. Where a molecule has no bound empty level, its LUMO is a state of its box. The dipole is the whole cell's, and is positive where its positive end is on top.", "in_order": [{"state": "the surface before the step", "is": "a minimum", "lengths_Å": {"O97–H98": 0.96}, "stiff_vibrations_per_cm": [3845], "bonded_neighbours_Å": {"O97": "H98 0.96, Ga83 1.82", "H98": "O97 0.96"}, "bader_charges_e": {"O97": -1.25, "H98": 0.57}, "loewdin_charges_e": {"O97": -0.78, "H98": 0.41, "mean of all atoms": 0.04}, "gap_eV": {"r²SCAN+rVV10": 1.91, "HSE06-D3(BJ)": 3.06}, "band_edges_from_the_vacuum_eV": {"r²SCAN+rVV10": {"highest_filled": -5.87, "lowest_empty": -3.96}, "HSE06-D3(BJ)": {"highest_filled": -6.7, "lowest_empty": -3.64}}, "dipole_e_Å": -0.32}, {"state": "the arriving gas", "is": "a molecule of Si₂Cl₆", "lengths_Å": {"Si106–Cl112": 2.03}, "bonded_neighbours_Å": {"Si106": "Cl113 2.03, Cl111 2.03, Cl112 2.03, Si108 2.33", "Cl112": "Si106 2.03"}, "bader_charges_e": {"Si106": 2.27, "Cl112": -0.76}, "loewdin_charges_e": {"Si106": 0.91, "Cl112": -0.2, "mean of all atoms": 0.08}, "homo_lumo_gap_eV": {"r²SCAN+rVV10": 6.07, "HSE06-D3(BJ)": 6.81}}, {"state": "the adsorbed complex", "is": "a minimum off the path, the lowest that was found with the gas whole, which may lie at another site", "energy_eV": -1.35, "lengths_Å": {"Si106–Cl112": 2.11, "Si106–O66": 1.8, "Cl113–H105": 2.09}, "stiff_vibrations_per_cm": [3850], "bonded_neighbours_Å": {"O66": "H102 1.04, Si106 1.80, Ga81 1.89", "H105": "O76 0.98", "Si106": "O66 1.80, Cl111 2.06, Cl112 2.11, Cl113 2.32, Si108 2.36", "Cl112": "Si106 2.11", "Cl113": "Si106 2.32"}, "bader_charges_e": {"O66": -1.42, "H105": 0.61, "Si106": 2.41, "Cl112": -0.77, "Cl113": -0.73, "sum over the atoms from the gas": 0.02}, "loewdin_charges_e": {"O66": -0.69, "H105": 0.37, "Si106": 0.97, "Cl112": -0.18, "Cl113": -0.37, "mean of all atoms": 0.04}, "gap_eV": {"r²SCAN+rVV10": 1.87, "HSE06-D3(BJ)": 3.01}, "dipole_e_Å": -0.68, "other_bonds_since_the_reactants": "O66–Si106 formed"}, {"state": "the path's start", "is": "a minimum", "energy_eV": -0.67, "lengths_Å": {"H98–Cl112": 3.88, "Si106–O97": 3.83, "O97–H98": 0.96, "Si106–Cl112": 2.03}}, {"state": "saddle 1", "is": "a saddle", "energy_eV": -0.54, "lengths_Å": {"H98–Cl112": 2.85, "Si106–O97": 2.59, "O97–H98": 0.96, "Si106–Cl112": 2.05}, "angles_deg": {"O97–H98–Cl112": 84, "Si106–Cl112–H98": 77, "H98–O97–Si106": 114, "Cl112–Si106–O97": 77}, "imaginary_wavenumber_per_cm": 65, "stiff_vibrations_per_cm": [3818], "bonded_neighbours_Å": {"O97": "H98 0.96, Ga83 1.84", "H98": "O97 0.96", "Si106": "Cl112 2.05, Cl113 2.05, Cl111 2.05, Si108 2.35", "Cl112": "Si106 2.05"}, "loewdin_charges_e": {"O97": -0.77, "H98": 0.41, "Si106": 0.9, "Cl112": -0.17, "mean of all atoms": 0.04}, "gap_eV": {"r²SCAN+rVV10": 1.86, "HSE06-D3(BJ)": 3.0}, "dipole_e_Å": -0.43}, {"state": "intermediate 1", "is": "a minimum", "energy_eV": -0.96, "lengths_Å": {"H98–Cl112": 2.4, "Si106–O97": 1.79, "O97–H98": 0.97, "Si106–Cl112": 2.14}}, {"state": "intermediate 2", "is": "a minimum", "energy_eV": -1.11, "lengths_Å": {"H98–Cl112": 2.33, "Si106–O97": 1.73, "O97–H98": 0.98, "Si106–Cl112": 2.25}}, {"state": "saddle 2", "is": "a saddle", "energy_eV": -0.95, "lengths_Å": {"H98–Cl112": 1.85, "Si106–O97": 1.69, "O97–H98": 1.03, "Si106–Cl112": 2.81}, "angles_deg": {"O97–H98–Cl112": 140, "Si106–Cl112–H98": 49, "H98–O97–Si106": 101, "Cl112–Si106–O97": 69}, "imaginary_wavenumber_per_cm": 94, "stiff_vibrations_per_cm": [2606], "bonded_neighbours_Å": {"O97": "H98 1.03, Si106 1.69, Ga83 1.96", "H98": "O97 1.03", "Si106": "O97 1.69, Cl113 2.05, Cl111 2.10, Si108 2.36", "Cl112": "none"}, "bader_charges_e": {"O97": -1.47, "H98": 0.62, "Si106": 2.23, "Cl112": -0.69}, "loewdin_charges_e": {"O97": -0.68, "H98": 0.37, "Si106": 1.01, "Cl112": -0.49, "mean of all atoms": 0.04}, "gap_eV": {"r²SCAN+rVV10": 1.84, "HSE06-D3(BJ)": 2.96}, "dipole_e_Å": -0.75}, {"state": "the path's end", "is": "a minimum", "energy_eV": -1.3, "lengths_Å": {"H98–Cl112": 1.32, "Si106–O97": 1.6, "O97–H98": 1.75, "Si106–Cl112": 3.95}, "stiff_vibrations_per_cm": [2434], "bonded_neighbours_Å": {"O97": "Si106 1.60, Ga83 1.88", "H98": "Cl112 1.32", "Si106": "O97 1.60, Cl113 2.06, Cl111 2.06, Si108 2.35", "Cl112": "H98 1.32"}, "bader_charges_e": {"O97": -1.52, "H98": 0.39, "Si106": 2.41, "Cl112": -0.41}, "loewdin_charges_e": {"O97": -0.78, "H98": 0.25, "Si106": 1.06, "Cl112": -0.2, "mean of all atoms": 0.04}, "gap_eV": {"r²SCAN+rVV10": 1.88, "HSE06-D3(BJ)": 3.01}, "dipole_e_Å": -0.52}, {"state": "the surface after the step", "is": "a minimum", "lengths_Å": {"Si106–O97": 1.58}, "bonded_neighbours_Å": {"O97": "Si106 1.58, Ga83 1.85", "Si106": "O97 1.58, Cl113 2.07, Cl111 2.07, Si108 2.35"}, "loewdin_charges_e": {"O97": -0.79, "Si106": 1.08, "mean of all atoms": 0.05}, "gap_eV": {"r²SCAN+rVV10": 1.86, "HSE06-D3(BJ)": 3.0}, "band_edges_from_the_vacuum_eV": {"r²SCAN+rVV10": {"highest_filled": -6.09, "lowest_empty": -4.23}, "HSE06-D3(BJ)": {"highest_filled": -6.91, "lowest_empty": -3.91}}, "dipole_e_Å": -0.51}, {"state": "the leaving gas", "is": "a molecule of HCl", "lengths_Å": {"H98–Cl112": 1.28}, "stiff_vibrations_per_cm": [2972], "bonded_neighbours_Å": {"H98": "Cl112 1.28", "Cl112": "H98 1.28"}, "bader_charges_e": {"H98": 0.29, "Cl112": -0.29}, "loewdin_charges_e": {"H98": 0.28, "Cl112": -0.19, "mean of all atoms": 0.05}, "homo_lumo_gap_eV": {"r²SCAN+rVV10": 7.77, "HSE06-D3(BJ)": 8.29}}]}, "structures": {"about": "Positions in Å of the reacting groups and the atoms that hold them, with the vacuum along +z. The slab is periodic in its plane, so two bonded atoms may be printed a cell apart. The minima and saddles are r²SCAN+rVV10's.", "the path's start": "Ga83 6.90 9.21 15.66; O97 5.59 9.43 16.91; H98 5.52 10.34 17.20; Si106 3.66 6.95 19.11; Cl107 3.11 3.46 19.74; Si108 2.54 5.32 20.36; Cl109 3.03 5.55 22.32; Cl110 0.52 5.52 20.18; Cl111 4.08 6.23 17.25; Cl112 2.53 8.63 18.99; Cl113 5.42 7.37 20.05", "saddle 1": "Ga83 6.93 9.17 15.66; O97 5.66 9.40 16.97; H98 5.56 10.31 17.26; Si106 4.77 7.65 18.67; Cl107 4.38 4.16 19.54; Si108 3.77 6.05 20.06; Cl109 4.24 6.36 22.02; Cl110 1.74 6.15 19.84; Cl111 4.76 6.62 16.89; Cl112 3.49 9.23 18.90; Cl113 6.63 7.97 19.47", "saddle 2": "Ga83 7.04 9.22 15.53; O97 5.71 9.92 16.79; H98 5.80 10.94 16.92; Si106 5.40 9.42 18.37; Cl107 4.04 8.82 21.43; Si108 3.49 9.78 19.71; Cl109 2.87 11.64 20.20; Cl110 1.91 8.74 18.92; Cl111 5.02 7.40 17.91; Cl112 5.67 12.21 18.26; Cl113 7.13 9.35 19.46", "the path's end": "Ga83 6.99 9.21 15.60; O97 5.82 9.61 17.02; H98 6.22 11.24 17.52; Si106 5.46 8.64 18.23; Cl107 4.01 8.38 21.45; Si108 3.72 9.32 19.67; Cl109 3.67 11.32 19.97; Cl110 1.93 8.67 18.92; Cl111 4.83 6.80 17.52; Cl112 6.61 12.40 17.99; Cl113 7.12 8.32 19.41"}, "notes_on_the_results": {"doubts": ["The path's start lies 0.68 eV above the adsorbed complex. No path up to it was converged, so a higher saddle may lie there. Or a much easier way may start from that complex.", "One of the potential's lowest adsorbed complexes reacted as DFT relaxed it, by this step or another, so there may be a way with no barrier, or a deeper well before the saddle."]}, "run_times": ["search for the step's paths with the learned potential PET-MAD and D3(BJ) (113 atoms): 5,557 s on 16 vCPUs (Intel Xeon).", "first guesses at the step's saddles with the learned potential PET-MAD and D3(BJ) (113 atoms): 403 s on 16 vCPUs (Intel Xeon).", "searches for saddles and their ends with a learned potential, and not DFT, 3 runs (113 atoms): 23 to 604 s each on one shared H100.", "turning groups about their bonds, with no energies: 2 s on 4 vCPUs (AMD EPYC).", "relaxations with a learned potential, and not DFT, 2 runs (111 to 113 atoms): 28 to 34 s each on one shared H100.", "checks of the proposed structures with the learned potential PET-MAD and D3(BJ), 2 runs (113 atoms): 29 to 1,994 s each on 8 vCPUs (AMD EPYC, Intel Xeon).", "r²SCAN+rVV10 relaxation in our DFT code, with the learned potential PET-MAD choosing the steps, 20 runs (105 to 113 atoms): 37 to 183 s each on 16 vCPUs (AMD EPYC, Intel Xeon).", "r²SCAN+rVV10 single point in our DFT code, with a search for lower electronic states, 32 runs (105 to 113 atoms): 54 to 252 s each on 16 vCPUs (AMD EPYC, AMD EPYC 9755, Intel Xeon).", "r²SCAN+rVV10 relaxation of a molecule in our DFT code, with the learned potential PET-MAD choosing the steps, 3 runs (2 to 8 atoms): 18 to 52 s each on 8 vCPUs (AMD EPYC, AMD EPYC 9755, Intel Xeon).", "r²SCAN+rVV10 single point of a molecule in our DFT code, with a search for lower electronic states, 3 runs (2 to 8 atoms): 25 to 46 s each on 8 vCPUs (AMD EPYC, AMD EPYC 9755, Intel Xeon).", "r²SCAN+rVV10 search for saddles and their ends in our DFT code, with the learned potential PET-MAD choosing the steps, 3 runs (113 atoms): 553 to 1,165 s each on 16 vCPUs (AMD EPYC, AMD EPYC 9755).", "search for the lowest product with the learned potential PET-MAD and D3(BJ) (113 atoms): 601 s on 16 vCPUs (AMD EPYC).", "rev-vdW-DF2 single point in our DFT code, with a search for lower electronic states, 4 runs (105 to 111 atoms): 50 to 124 s each on 16 vCPUs (AMD EPYC, Intel Xeon).", "RPBE single point in our DFT code, with a search for lower electronic states, 4 runs (105 to 111 atoms): 43 to 112 s each on 16 vCPUs (AMD EPYC, Intel Xeon).", "HSE06-D3(BJ) single point in our DFT code, with a search for lower electronic states (111 atoms): 349 s on 16 vCPUs (Intel Xeon).", "ωB97M-V single point in our DFT code, with a search for lower electronic states, 2 runs (105 to 111 atoms): 687 to 1,137 s each on 16 vCPUs (AMD EPYC, Intel Xeon 6975P-C).", "rev-vdW-DF2 single point of a molecule in our DFT code, with a search for lower electronic states, 3 runs (2 to 8 atoms): 14 to 36 s each on 8 vCPUs (AMD EPYC, AMD EPYC 9755, Intel Xeon).", "RPBE single point of a molecule in our DFT code, with a search for lower electronic states, 3 runs (2 to 8 atoms): 9 to 17 s each on 8 vCPUs (AMD EPYC, AMD EPYC 9755, Intel Xeon).", "HSE06-D3(BJ) single point of a molecule in our DFT code, with a search for lower electronic states (8 atoms): 10 s on one H200.", "ωB97M-V single point of a molecule in our DFT code, with a search for lower electronic states (8 atoms): 16 s on one H200.", "HSE06-D3(BJ) single point of a molecule in our DFT code, with a search for lower electronic states, 2 runs (2 atoms): 11 to 17 s each on 8 vCPUs (AMD EPYC, AMD EPYC 9755).", "ωB97M-V single point of a molecule in our DFT code, with a search for lower electronic states, 2 runs (2 atoms): 32 to 98 s each on 8 vCPUs (AMD EPYC, AMD EPYC 9755).", "HSE06-D3(BJ) single point in our DFT code, with a search for lower electronic states, 2 runs (105 atoms): 14 to 19 s each on one H200.", "rev-vdW-DF2 single points on 5 structures in our DFT code, with a search for lower electronic states (113 atoms): 733 s on 16 vCPUs (Intel Xeon).", "RPBE single points on 5 structures in our DFT code, with a search for lower electronic states (113 atoms): 325 s on 16 vCPUs (Intel Xeon).", "HSE06-D3(BJ) single points on 5 structures in our DFT code, with a search for lower electronic states (113 atoms): 102 s on one H100.", "ωB97M-V single points on 5 structures in our DFT code, with a search for lower electronic states (113 atoms): 172 s on one H100.", "r²SCAN+rVV10 force constants by finite differences in our DFT code, 13 runs (105 to 113 atoms): 140 to 1,272 s each on 16 vCPUs (AMD EPYC, AMD EPYC 9755, AMD EPYC 9R45, Intel Xeon, Intel Xeon 6975P-C).", "r²SCAN+rVV10 force constants by finite differences in our DFT code, 3 runs (2 to 8 atoms): 28 to 246 s each on 8 vCPUs (AMD EPYC, AMD EPYC 9755, Intel Xeon).", "HSE06-D3(BJ) single point in our DFT code, with a search for lower electronic states (111 atoms): 15 s on one H100.", "ωB97M-V single point in our DFT code, with a search for lower electronic states (111 atoms): 26 s on one H100.", "ωB97M-V single point in our DFT code, with a search for lower electronic states (105 atoms): 21 s on one H200.", "rev-vdW-DF2 single points on 6 structures in our DFT code, with a search for lower electronic states (113 atoms): 536 s on 16 vCPUs (Intel Xeon).", "RPBE single points on 6 structures in our DFT code, with a search for lower electronic states (113 atoms): 243 s on 16 vCPUs (AMD EPYC).", "HSE06-D3(BJ) single points on 6 structures in our DFT code, with a search for lower electronic states (113 atoms): 94 s on one H100.", "ωB97M-V single points on 6 structures in our DFT code, with a search for lower electronic states (113 atoms): 204 s on one H100."]}